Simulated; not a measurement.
{"formula": "CaMn2O4", "space_group": "Pbcm", "property": "orbital make-up of the electronic states", "method": {"name": "r²SCAN+U (U = 1.7 eV on Mn), with Löwdin's projections of the states", "program": "our DFT code", "known_error": "In our tests on eleven compounds of Cr to Ni, VASP's U, which acts on other orbitals than our DFT code's, gave the d states 1 to 9 points more of the valence edge, in one made the lowest empty state another band's, and moved the d states' centre up by up to 0.4 eV and the anion's p down by up to 0.6 in the five where those were compared, while another choice of orbitals often changes a share by 10 to 60% of itself."}, "notes": ["Our DFT code projects the states on free atoms' orbitals, made orthogonal by Löwdin's method, and our own script averages over energy, so counts and shares are approximate.", "A shell's centre is the mean energy of the middle 80% of its filled states, over all its element's atoms, and its marks are the means around their 10% and 90% points. Its count includes its share of the bonds, so a formally empty shell has one too.", "What a shell has below the lowest energy that is counted, as in the 2s bands of N, O and F, is left out, so its count can be short.", "Energies are from the valence-band top, and states are counted down to −12 eV. A shell may have gaps between its marks, so its centre is a mean and needn't be a level. Weight in a distant band can pull a mark far out, and the centre too.", "The U lowers the filled states of the shell that it acts on and raises the empty ones, so these figures depend on its size.", "The shares of the highest filled and the lowest empty state are means over any states that are degenerate with them. Those within 0.3 eV can differ, since a flatter band nearby can outweigh that state.", "The rest of the states lies in shells that aren't named, such as most elements' outer s, or in no orbital, as between the atoms. Most metals' empty p shells aren't projected on, so their neighbours' counts and shares take in part of that weight.", "The empty d shell of Ca is projected on for the shares, and not for the counts.", "The d shell of Ca is wide enough to take in part of the neighbours' states, so its weight in the filled states can be too high.", "The remaining notes are on the crystal's structure and ground state.", "In our tests on oxides, the gap in r²SCAN with a U missed measured ones by 0.5 eV on average, and was about as often too wide as too narrow.", "r²SCAN+U can choose the wrong magnetic order, or give one to a crystal that really has none."], "caution": "The crystal's structure or ground state is in some doubt; see the notes after the results.", "structure": {"cell": {"a": 3.162, "b": 9.994, "c": 9.696}, "sites": [["Ca", "4d", 0.1815, 0.1478, 0.25], ["Mn", "8e", 0.2984, 0.6126, 0.5684], ["O", "4c", 0.093, 0.25, 0], ["O", "4d", 0.3099, 0.8152, 0.25], ["O", "8e", 0.3015, 0.5275, 0.1079]], "relaxed_in": "r²SCAN+U (U = 1.7 eV on Mn)", "starting_structure": "a measured one from the Crystallography Open Database"}, "values": {"filled_shells": {"Mn 3d": {"electrons_per_atom": 4.9, "centre_eV": -3.36, "lower_mark_eV": -5.3, "upper_mark_eV": -0.9}, "O 2p": {"electrons_per_atom": 5.2, "centre_eV": -2.9, "lower_mark_eV": -5.1, "upper_mark_eV": -0.9}}, "shares_within_0.3_eV_of_the_valence_band_top_percent": {"O 2p": 54, "Mn 3d": 40, "Ca 3d": 1, "the rest": 5}, "shares_within_0.3_eV_of_the_conduction_band_bottom_percent": {"Mn 3d": 58, "O 2p": 34, "Ca 3d": 2, "the rest": 6}, "shares_of_the_highest_filled_state_percent": {"O 2p": 55, "Mn 3d": 39, "Ca 3d": 1, "the rest": 5}, "shares_of_the_lowest_empty_state_percent": {"Mn 3d": 63, "O 2p": 28, "Ca 3d": 2, "the rest": 7}}, "ground_state": {"method": "r²SCAN+U", "program": "our DFT code", "energy_above_hull_meV_per_atom": 0, "magnetic_order": "antiferromagnetic"}, "notes_on_the_results": {"notes": ["The remaining notes are on the crystal's structure and ground state.", "The electrons with a U may settle in several states, and this is the lowest that a search found in this cell."]}, "run_times": {"this_property": ["Our DFT code, r²SCAN+U single point with density of states, 2 runs (56 atoms, 36 k-points, 324-point k-mesh for the density of states, spin-polarised): 2.6 to 3.5 min each on 16 vCPUs (AMD EPYC).", "Of these, the runs added for the analysis of the shells (methods run: r²SCAN+U) used 56 vCPU-minutes.", "Of these, the runs added for the analysis of the band edges (methods run: r²SCAN+U) used 42 vCPU-minutes.", "A calculation may also rest on runs that weren't added for it."]}}